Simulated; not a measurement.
{"material": "amorphous SiO₂/largely crystalline HfO₂ with an oxide layer of 50% Dy and 50% V", "family": "dipole layers between amorphous silica and largely crystalline hafnia", "design": {"dopant": "Dy", "codopant": "V", "share": 50}, "added_cations_1e14_per_cm2": {"Dy": 3.63, "V": 3.63}, "method": "Learned potentials made this structure. NEP89 quenched the two films, and PET-MAD relaxed them, and then, with every mass set to 25 u, melted the middle of the stack at 5000 K, held it at 3200 K for 4.5 ps, cooled it to 1400 K in 9 ps and then to 100 K, and relaxed it. r²SCAN in our DFT code at 500 eV (PAW, Γ point, dipole correction) then relaxed it for up to 12 steps, towards 0.12 eV/Å. Atoms tagged 0 stayed where the potentials put them, and those tagged 2 moved as one body. The undoped stacks' and crystalline oxides' values were calculated beforehand in our DFT code, with the same PAW files. A threshold shift is the vacuum step of a blank, which is the same stack with a layer of HfO₂, less this stack's. The learned potential is poor for open 4f shells, so it melted Y in place of Dy, and only the DFT relaxation tells the two apart. There Dy is trivalent, with its 4f electrons held in the core, so their levels are left out of the gap.", "check_against_measurements": "This method missed its check: for six elements, differences between mean shifts were 0.32 V off, where 0.25 was allowed and predicting no change gives 0.44. That supports a large change's direction, and not its size. The other quantities are unchecked. Measured with Dy alone, in other stacks: about −0.25 V from a 1 nm cap, of which an unknown share reached the interface (Van Elshocht et al., Journal of Vacuum Science and Technology B 27, 209, 2009). No measured shift was compared for V.", "limits": "There is no silicon channel, gate metal or fixed charge, and the layer was put at the interface by hand. The potentials have no explicit long-range electrostatics. PET-MAD's energies favour large dipoles more than r²SCAN's do, so it probably exaggerates differences between layers. The slab's free faces can set its gap. The melt's height is fixed by an assumed volume for each oxide, which the added thickness mostly repeats.", "note": "This is one small glass. Its step scatters from glass to glass by 0.6 to 1.2 V, depending on the layer, so only the mean of many is a prediction. A state's shares are as our DFT code divides it among the atoms, and another division would give other shares.", "caution": "Some of these results are doubtful; see the notes after them.", "zero_of_the_shifts": "The blank only adds HfO₂ to HfO₂, which should shift nothing, yet its vacuum step lies 0.26 ± 0.05 V from that of the stack with no layer, for an unknown cause. So the zero of these shifts is unsure by about that much, and those from the blank were mostly more negative than the measured ones.", "threshold_shift_of_all_cells_V": {"mean": -0.297, "standard_error": 0.083, "cells": 126, "mean_from_the_stack_with_no_layer": -0.037}, "r2SCAN": {"vacuum_step_hafnia_less_silica_eV": -1.276, "slab_gap_eV": 2.626, "highest_filled_state_shares": {"Si": 0.0, "O": 0.95, "Hf": 0.02, "Dy": 0.02, "V": 0.01}, "lowest_empty_state_shares": {"Si": 0.0, "O": 0.25, "Hf": 0.03, "Dy": 0.02, "V": 0.7}, "threshold_shift_V": -0.656, "largest_force_left_eV_per_angstrom": 0.099, "dopants": {"Dy": {"effective_coordination_number": 5.14, "oxygen_bond_angstrom": 2.254, "share_of_its_oxygens_on_Si": 0.15, "share_of_its_oxygens_on_Hf": 0.45}, "V": {"effective_coordination_number": 4.07, "oxygen_bond_angstrom": 1.746, "share_of_its_oxygens_on_Si": 0.06, "share_of_its_oxygens_on_Hf": 0.47}}, "Si_O_Si_bridges": 46, "oxygens_on_one_Si": 4, "O_O_bonds": 0}, "structure_from_the_learned_potentials": {"cell_angstrom": [10.5, 10.5, 30.0], "elements": "Si O O O O Si Si O O O Si O Si O O Si Si O Si Si O O O O O O O Si O O Si O O O O O O O Si O Si Si O O Si O Si O O O O Si O O O O Si O O O Si O O Si O O Si O O Si Si Si O Hf Hf O O O O O O O O Hf O Hf O O O O O Hf O Hf O Hf O O O O O Hf Hf O O Hf Hf O O O O O Hf Hf O O O O Hf Hf O O O O Hf Hf O O O O Hf Hf O O Hf Hf O Hf Hf O O O Hf O Dy O O V O Dy O V O O O Dy O V O O O O Dy O O V O O", "tags": "000001011011011100101010101100101100001101100101011011011110000110100100221222121111112221212121122121112212111222111122122112111222222112212211111111111111111111111111", "positions_angstrom": [[2.89, 8.423, 5.965], [7.888, 6.806, 6.313], [8.286, 2.009, 7.291], [9.665, 8.575, 5.817], [4.387, 8.602, 5.389], [8.88, 3.001, 11.68], [6.776, 9.222, 8.846], [4.153, 3.537, 9.878], [0.45, 5.06, 13.117], [8.072, 8.752, 7.982], [10.286, 9.807, 12.738], [0.073, 5.727, 10.596], [1.938, 3.24, 7.032], [7.302, 0.083, 9.595], [8.526, 6.208, 13.212], [9.041, 5.566, 10.093], [1.843, 8.073, 8.506], [3.144, 2.26, 6.552], [8.187, 7.41, 12.193], [1.388, 6.0, 6.507], [5.9, 2.018, 10.711], [4.971, 0.527, 5.8], [1.06, 9.164, 13.436], [1.742, 9.541, 5.608], [8.356, 4.222, 10.727], [8.966, 5.626, 8.501], [8.246, 6.847, 10.681], [9.459, 4.959, 13.729], [0.643, 9.047, 7.965], [0.4, 2.81, 6.728], [0.446, 1.348, 10.344], [2.182, 4.626, 6.269], [2.056, 6.753, 12.133], [8.829, 3.564, 13.199], [7.006, 9.18, 5.554], [5.868, 2.868, 6.244], [1.496, 6.551, 8.038], [10.315, 5.756, 6.209], [3.2, 7.461, 11.188], [6.056, 8.394, 10.032], [8.16, 8.385, 6.388], [6.91, 0.815, 10.987], [8.137, 1.572, 11.684], [10.125, 0.452, 6.337], [8.85, 5.644, 6.878], [2.054, 1.698, 10.355], [0.329, 9.528, 6.427], [2.295, 8.159, 10.028], [4.987, 1.571, 8.303], [10.34, 2.663, 11.097], [4.318, 6.341, 11.023], [9.874, 1.693, 7.309], [0.123, 0.07, 11.3], [6.234, 10.214, 11.955], [2.157, 7.042, 5.529], [4.082, 8.686, 11.902], [5.674, 8.75, 11.573], [2.134, 4.254, 11.222], [9.109, 8.7, 12.348], [5.635, 9.435, 7.719], [4.702, 1.822, 6.711], [6.578, 3.609, 8.605], [3.113, 8.473, 7.582], [1.182, 5.436, 11.738], [9.54, 0.264, 13.879], [1.97, 3.516, 8.617], [2.584, 3.23, 10.067], [10.328, 1.296, 8.794], [8.047, 4.34, 6.414], [5.426, 2.724, 9.362], [7.188, 3.207, 7.136], [5.518, 9.542, 6.106], [3.487, 2.106, 22.783], [10.486, 0.636, 24.176], [5.238, 7.591, 18.816], [6.982, 2.106, 22.787], [5.232, 4.593, 24.553], [5.237, 7.035, 24.604], [5.305, 8.7, 20.896], [5.238, 9.843, 24.549], [4.352, 9.443, 18.61], [0.829, 5.754, 17.288], [6.519, 6.328, 19.878], [3.548, 9.907, 20.435], [5.632, 5.245, 15.193], [10.432, 4.255, 20.414], [10.483, 4.634, 22.596], [10.481, 7.357, 22.79], [10.492, 9.885, 22.592], [3.229, 7.248, 16.897], [1.739, 9.84, 24.547], [6.894, 10.09, 20.373], [3.484, 4.635, 22.597], [3.178, 4.916, 20.451], [10.484, 2.109, 22.79], [8.538, 1.927, 18.504], [8.686, 3.206, 20.975], [3.485, 7.355, 22.793], [8.732, 4.594, 24.551], [5.168, 3.717, 20.882], [6.989, 7.353, 22.784], [0.025, 9.585, 20.31], [1.714, 7.273, 18.332], [1.798, 8.866, 21.024], [1.739, 1.782, 24.599], [3.487, 0.636, 24.174], [4.959, 2.201, 19.325], [8.731, 7.038, 24.611], [3.035, 1.154, 19.664], [6.943, 3.266, 18.904], [8.928, 5.641, 20.425], [3.491, 9.88, 22.592], [6.985, 5.887, 24.18], [8.733, 3.224, 23.078], [5.651, 8.128, 16.58], [9.063, 0.507, 19.81], [7.041, 10.365, 15.082], [1.343, 5.624, 19.735], [6.984, 0.638, 24.178], [8.734, 8.473, 23.075], [5.274, 0.794, 20.77], [1.732, 4.59, 24.552], [8.739, 9.846, 24.543], [1.698, 9.713, 18.73], [9.818, 6.828, 16.324], [1.734, 8.471, 23.075], [3.239, 3.817, 15.864], [5.175, 5.876, 17.607], [1.46, 1.523, 17.259], [5.232, 1.787, 24.606], [5.234, 3.226, 23.078], [5.238, 8.472, 23.076], [1.728, 7.032, 24.605], [6.985, 9.883, 22.595], [10.48, 5.886, 24.181], [7.102, 4.505, 20.478], [1.741, 3.502, 21.013], [1.735, 3.224, 23.076], [3.482, 5.885, 24.183], [8.439, 6.585, 17.609], [8.733, 1.786, 24.605], [6.986, 4.631, 22.596], [8.391, 7.268, 19.421], [8.851, 0.946, 16.772], [1.786, 3.743, 17.478], [3.198, 10.144, 16.258], [9.552, 5.139, 15.294], [2.622, 0.465, 17.741], [8.973, 8.686, 15.652], [5.029, 5.784, 13.017], [7.028, 8.724, 18.904], [4.766, 3.626, 15.114], [4.155, 1.52, 17.596], [8.693, 8.737, 20.959], [5.588, 2.256, 15.587], [2.364, 8.501, 15.03], [0.876, 8.114, 16.536], [4.8, 6.7, 16.17], [6.623, 0.839, 18.625], [3.499, 6.825, 19.612], [6.561, 7.676, 12.49], [4.016, 7.074, 14.452], [5.509, 0.042, 16.718], [10.342, 7.975, 19.146], [10.154, 3.219, 18.68], [8.66, 10.326, 15.375], [3.497, 3.8, 18.884], [4.548, 3.708, 13.425]]}, "structure_after_r2SCAN": {"cell_angstrom": [10.5, 10.5, 30.0], "elements": "Si O O O O Si Si O O O Si O Si O O Si Si O Si Si O O O O O O O Si O O Si O O O O O O O Si O Si Si O O Si O Si O O O O Si O O O O Si O O O Si O O Si O O Si O O Si Si Si O Hf Hf O O O O O O O O Hf O Hf O O O O O Hf O Hf O Hf O O O O O Hf Hf O O Hf Hf O O O O O Hf Hf O O O O Hf Hf O O O O Hf Hf O O O O Hf Hf O O Hf Hf O Hf Hf O O O Hf O Dy O O V O Dy O V O O O Dy O V O O O O Dy O O V O O", "tags": "000001011011011100101010101100101100001101100101011011011110000110100100221222121111112221212121122121112212111222111122122112111222222112212211111111111111111111111111", "positions_angstrom": [[2.89, 8.423, 5.965], [7.888, 6.806, 6.313], [8.286, 2.009, 7.291], [9.665, 8.575, 5.817], [4.387, 8.602, 5.389], [8.914, 2.946, 11.659], [6.776, 9.222, 8.846], [4.163, 3.547, 9.862], [0.434, 5.031, 13.084], [8.072, 8.752, 7.982], [10.399, 9.735, 12.65], [0.095, 5.713, 10.573], [1.938, 3.24, 7.032], [7.29, 0.083, 9.586], [8.498, 6.145, 13.168], [9.062, 5.54, 10.084], [1.843, 8.073, 8.506], [3.144, 2.26, 6.552], [8.217, 7.385, 12.172], [1.388, 6.0, 6.507], [5.908, 2.026, 10.708], [4.971, 0.527, 5.8], [1.183, 9.093, 13.322], [1.742, 9.541, 5.608], [8.406, 4.171, 10.697], [8.966, 5.626, 8.501], [8.241, 6.805, 10.668], [9.442, 4.905, 13.694], [0.643, 9.047, 7.965], [0.4, 2.81, 6.728], [0.487, 1.312, 10.319], [2.182, 4.626, 6.269], [2.064, 6.721, 12.115], [8.82, 3.509, 13.173], [7.006, 9.18, 5.554], [5.868, 2.868, 6.244], [1.496, 6.551, 8.038], [10.315, 5.756, 6.209], [3.21, 7.439, 11.188], [6.058, 8.39, 10.029], [8.16, 8.385, 6.388], [6.903, 0.809, 10.979], [8.16, 1.53, 11.647], [10.125, 0.452, 6.337], [8.85, 5.644, 6.878], [2.093, 1.676, 10.323], [0.329, 9.528, 6.427], [2.309, 8.146, 10.027], [4.987, 1.571, 8.303], [10.386, 2.6, 11.119], [4.332, 6.332, 10.981], [9.874, 1.693, 7.309], [0.192, -0.01, 11.209], [6.214, 10.218, 11.947], [2.157, 7.042, 5.529], [4.092, 8.658, 11.914], [5.682, 8.742, 11.57], [2.142, 4.221, 11.223], [9.199, 8.629, 12.315], [5.635, 9.435, 7.719], [4.702, 1.822, 6.711], [6.578, 3.609, 8.605], [3.113, 8.473, 7.582], [1.193, 5.409, 11.723], [9.691, 0.242, 13.759], [1.97, 3.516, 8.617], [2.6, 3.217, 10.056], [10.328, 1.296, 8.794], [8.047, 4.34, 6.414], [5.43, 2.723, 9.358], [7.188, 3.207, 7.136], [5.518, 9.542, 6.106], [3.687, 2.037, 22.608], [10.686, 0.566, 24.002], [5.42, 7.49, 18.649], [7.182, 2.036, 22.613], [5.431, 4.524, 24.378], [5.437, 6.965, 24.429], [5.497, 8.624, 20.726], [5.438, 9.773, 24.375], [4.538, 9.353, 18.439], [1.0, 5.682, 17.083], [6.71, 6.253, 19.729], [3.749, 9.826, 20.269], [5.793, 5.099, 15.042], [10.625, 4.163, 20.239], [10.683, 4.564, 22.421], [10.681, 7.288, 22.616], [10.691, 9.816, 22.417], [3.441, 7.146, 16.762], [1.939, 9.771, 24.372], [7.088, 10.01, 20.2], [3.684, 4.565, 22.423], [3.382, 4.818, 20.276], [10.684, 2.039, 22.615], [8.718, 1.869, 18.359], [8.878, 3.115, 20.789], [3.684, 7.286, 22.619], [8.932, 4.524, 24.377], [5.36, 3.634, 20.712], [7.189, 7.284, 22.61], [0.23, 9.511, 20.123], [1.899, 7.182, 18.155], [1.993, 8.786, 20.844], [1.938, 1.712, 24.425], [3.687, 0.566, 24.0], [5.157, 2.115, 19.16], [8.93, 6.968, 24.436], [3.218, 1.062, 19.49], [7.126, 3.204, 18.731], [9.127, 5.55, 20.247], [3.69, 9.81, 22.418], [7.185, 5.818, 24.005], [8.933, 3.154, 22.904], [5.818, 8.032, 16.365], [9.266, 0.428, 19.626], [7.212, 10.273, 14.935], [1.551, 5.479, 19.485], [7.183, 0.568, 24.004], [8.934, 8.404, 22.901], [5.461, 0.709, 20.604], [1.932, 4.52, 24.377], [8.938, 9.777, 24.369], [1.86, 9.651, 18.546], [9.982, 6.77, 16.188], [1.934, 8.402, 22.901], [3.404, 3.729, 15.72], [5.396, 5.772, 17.451], [1.667, 1.459, 17.09], [5.432, 1.717, 24.431], [5.433, 3.156, 22.903], [5.437, 8.402, 22.902], [1.928, 6.963, 24.431], [7.185, 9.814, 22.42], [10.68, 5.816, 24.007], [7.292, 4.43, 20.306], [1.936, 3.418, 20.84], [1.935, 3.154, 22.901], [3.681, 5.816, 24.008], [8.615, 6.548, 17.475], [8.932, 1.717, 24.43], [7.186, 4.562, 22.422], [8.575, 7.2, 19.287], [9.029, 0.891, 16.622], [1.956, 3.684, 17.353], [3.39, 10.048, 16.094], [9.547, 5.069, 15.251], [2.811, 0.386, 17.576], [9.188, 8.65, 15.524], [5.201, 5.663, 12.874], [7.2, 8.64, 18.736], [4.906, 3.498, 14.945], [4.343, 1.426, 17.436], [8.89, 8.675, 20.786], [5.721, 2.113, 15.387], [2.564, 8.425, 14.863], [1.095, 8.035, 16.369], [4.984, 6.588, 16.01], [6.812, 0.765, 18.47], [3.689, 6.733, 19.458], [6.605, 7.693, 12.472], [4.162, 6.908, 14.302], [5.683, -0.053, 16.563], [10.543, 7.881, 18.988], [10.357, 3.134, 18.506], [8.828, 10.278, 15.245], [3.705, 3.712, 18.712], [4.674, 3.605, 13.257]]}, "notes_on_the_results": {"known_limit": "Where our DFT code holds a lanthanide's 4f shell in the core, it uses pslibrary's PAW files with an added f projector. That projector was set by agreement with VASP, so a repeat in VASP isn't wholly independent. "}, "run_times": ["melt and quench of 2 cells with the learned potential PET-MAD, 64 runs (168 atoms): 2,543 to 5,725 s each on 4 vCPUs (AMD EPYC, Intel Xeon).", "r²SCAN relaxation in our DFT code, 128 runs (168 atoms): 115 to 1,198 s each on 16 vCPUs (AMD EPYC, Intel Xeon).", "HSE06 single point in our DFT code, 4 runs (168 atoms): 693 to 1,513 s each on 16 vCPUs (AMD EPYC, Intel Xeon)."]}